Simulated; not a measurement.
{"formula": "AgScP2O7", "space_group": "C2", "property": "Bader charges", "method": {"name": "r²SCAN, with Bader's analysis of the density", "program": "our DFT code", "known_error": "In our tests on over 100 crystals, our DFT code's and VASP's mean charges of an element differed by 0.01 e in the median, and by about 0.3 e at most, in perchlorates, where our DFT code's match a calculation with all the electrons."}, "notes": ["Sites are numbered by element in the order of the structure's list, and are given only where an element's atoms differ by 0.05 e or more.", "A Bader charge is not an oxidation state: in a salt it's usually smaller, and in an alloy it also counts how the atoms share the space.", "Our own script averages the atoms' charges, and gives any maximum of the density on a bond between two like atoms of a non-metal or metalloid to those atoms.", "The remaining notes are on the crystal's structure and ground state.", "r²SCAN puts Cu's and Ag's filled d levels too high, so such a compound's gap is typically 0.8 to 1.5 eV too narrow, and can close."], "values": {"mean_charges_e": {"Ag": 0.74, "Sc": 2.23, "P": 3.89, "O": -1.54}, "charges_of_unlike_sites_e": {"O1": -1.61, "O2": -1.52, "O3": -1.54, "O4": -1.51}, "mean_basin_volumes_Å3": {"Ag": 18.3, "Sc": 8.5, "P": 2.8, "O": 14.4}}, "structure": {"cell": {"a": 6.813, "b": 8.518, "c": 4.669, "beta": 100.95}, "sites": [["Ag", "2a", 0, 0, 0], ["Sc", "2a", 0, 0.6177, 0], ["P", "4c", 0.2007, 0.2852, 0.417], ["O", "2b", 0, 0.212, 0.5], ["O", "4c", 0.1481, 0.7913, 0.2994], ["O", "4c", 0.1498, 0.443, 0.2728], ["O", "4c", 0.2385, 0.6635, 0.7899]], "relaxed_in": "r²SCAN", "starting_structure": "a calculated one from the Open Quantum Materials Database"}, "ground_state": {"method": "r²SCAN", "program": "our DFT code", "energy_above_hull_meV_per_atom": 15, "magnetic_order": "none"}, "notes_on_the_results": {"notes": ["The remaining notes are on the crystal's structure and ground state.", "The crystal lies 15 meV per atom above another structure of this formula, one built by analogy with a form of AgInP₂O₇, in space group P2_1/c."]}, "run_times": {"this_property": ["Our DFT code, r²SCAN single point with Bader charges (11 atoms, 324 k-points): 31 s on 4 vCPUs (AMD EPYC)."]}}